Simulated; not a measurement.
{"formula": "CaLaNi4Ge4", "space_group": "P4/mmm", "property": "optical response and colour of a metal", "method": {"name": "r²SCAN", "program": "dft", "known_error": "In our tests on 21 metals, its reflectance near 633 nm missed the measured one by 4 percentage points in the median, but by 19 to 28 in copper, TiN and AuAl₂, and in an earlier test by 38 in VN."}, "notes": ["The spectrum is that of independent particles, without local fields or spin–orbit coupling. The free electrons' damping isn't calculated, but taken as 0.1 eV. The transitions between bands are smeared by 0.1 eV, and their lifetimes, which would smooth peaks and dips, are left out.", "A reflectance is a flat surface's at normal incidence, and the colour is that of its mirror reflection in daylight. They and ε are means over polarisations. The film is free-standing and has that mean ε, and the sunlight is AM1.5G. The sphere is far smaller than the wavelength, and a value for a range is a mean over photon energy.", "r²SCAN misplaces the f levels of La, so the transitions from or to them are unreliable.", "The lowest plasmon is taken as the first energy at which ε₁ rises through zero with an ε₂ under 2, or under 5 if that zero is sharp. The strongest peak of energy loss can lie far higher. Over 8 eV ε₁ often grazes zero, so the plasmon can be many eV wide, and another zero could have counted. Its energy hasn't been tested against measurement."], "values": {"unscreened_plasma_energy_of_free_electrons_eV": 4.54, "least_unscreened_plasma_energy_over_polarisations_eV": 4.48, "polarisation_of_plasmon_and_onset": "none, as they are those of the mean ε", "lowest_plasmon_eV": 15.17, "interband_onset_eV": null, "reflectance_percent": {"450 nm": 42, "550 nm": 41, "633 nm": 41, "650 nm": 41}, "permittivity_at_633_nm": {"ε1": 1.5, "ε2": 11}, "interband_ε2": {"0.5 eV": 62, "0.75 eV": 32, "1 eV": 19, "1.25 eV": 13, "1.5 eV": 8.5, "2 eV": 11, "3 eV": 9.8, "5 eV": 8.8}, "colour_CIELAB": {"L*": 70, "a*": 1, "b*": -1, "C*": 1}, "sunlight_absorbed_by_an_opaque_piece_percent": 44, "daylight_through_a_10_nm_film_percent": 38, "width_of_hyperbolic_range_eV": 0.0, "absorption_of_a_small_sphere_in_water_um2_per_um3": {"400 to 700 nm": 20, "700 to 1350 nm": 10}, "mean_interband_ε2_from_800_to_2500_nm": 24}, "structure": {"cell": {"a": 4.123, "c": 9.932}, "sites": [["Ca", "1a", 0, 0, 0], ["La", "1d", 0.5, 0.5, 0.5], ["Ni", "4i", 0, 0.5, 0.2463], ["Ge", "2g", 0, 0, 0.3623], ["Ge", "2h", 0.5, 0.5, 0.1317]], "relaxed_in": "r²SCAN", "starting_structure": "a calculated one, made by putting other elements into a structure from the Materials Project or the Crystallography Open Database and relaxing it with the learned potential PET-OMat"}, "ground_state": {"method": "r²SCAN", "program": "dft", "energy_above_hull_meV_per_atom": 6, "magnetic_order": "none"}, "notes_on_the_results": {"notes": ["The free electrons' plasma energy is 4.54 eV (4.5 across c and 4.7 along c). The mean ε₁ first rises through zero at 1.78 eV, but with an ε₂ of 9.9 that is too damped to count as a plasmon. The lowest zero that is sharp, or has little loss, is the plasmon at 15.17 eV.", "Up to 8 eV, the mean ε₂ of the transitions between bands has a local peak of 11 at 2.7 eV. It is already over 1 at 0.3 eV, the lowest energy that is looked at, so no onset is given. A clear window, in which it stays under 1 just above the plasmon, is looked for only where the plasmon lies under 5 eV.", "At 633 nm, depending on the polarisation, it reflects 44% across c and 35% along c, a contrast of 8 points by the unrounded values.", "The absorption of a small sphere of it in water has no strong, clear peak between 0.5 and 5 eV, but rises to 47 μm² per μm³ by 5 eV. The sphere's plasmon needs ε₁ near −3.5 and a small ε₂.", "From 5.27 eV to 5.88 eV, ε₁ is negative for one polarisation and positive for another, and that is the widest of several such stretches. But to count as hyperbolic it has to be larger in size than ε₂ in both, and no such range is 0.05 eV wide. Within that stretch it comes nearest at 5.62 eV, where ε is 1.2 + 8.8i across c and −1.3 + 9.2i along c."]}, "run_times": {"this_property": ["r²SCAN single point with independent-particle optics (10 atoms, 384 k-points, 192-point k-mesh for the optics, 166 bands, k·p interpolation between the k-points): 1.9 min on 4 vCPUs (AMD EPYC)."]}}